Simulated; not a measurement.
{"formula": "HgZn3Se4", "space_group": "Pmn2_1", "property": "point defect", "of": {"defect": "Al on Zn's site", "site": ["Zn", "2a", 0, 0.8261, 0.4948]}, "method": {"name": "DD-RSH-CAM supercell at one k-point, with the atoms held where r²SCAN+rVV10 left them after a search in PBEsol, and corrected for its size", "program": "VASP 6.6.1, with our DFT code for the band gap and the permittivities, and pydefect 0.10.1 for the correction", "known_error": "Seventeen donors' levels were 0.19 eV from measured ones on average, but the six deeper than 0.1 eV were 0.4 off and the worst 1.7."}, "notes": ["Charges from +1 to −1 were calculated, in a supercell of 48 atoms whose images lie 9.7 Å apart. There, at one mean-value k-point, away from Γ, VASP relaxed twelve defect structures with PBEsol, and then, with r²SCAN+rVV10, the best at each charge that the defect held. A relaxation stops, often at its first step in the second functional, once it is predicted to gain under 4 meV more in the first or 8 meV in the second, and that gain is counted. One that runs out of steps may have up to 50 meV left. The size correction (after Kumagai and Oba) uses a static permittivity of 10.9 to 11.7 by axis. Of two sites it is on the one that is lowest at a charge of +1, by 0.03 eV in PBEsol. Its other charges were started only there, and on another site its levels may differ.", "Only the nearest neighbours are listed, so longer bonds may be left out.", "A shallow level's depth isn't the hybrid's own, since the model takes its mass and permittivity from the study in r²SCAN.", "The remaining notes are on the crystal's structure and ground state.", "Without spin–orbit coupling, a narrow gap in r²SCAN+rVV10 of a compound of Sb, Te, Hg or Tl can be too wide as well as too narrow."], "structure": {"cell": {"a": 8.127, "b": 7.031, "c": 6.69}, "sites": [["Hg", "2a", 0, 0.1651, 0], ["Zn", "2a", 0, 0.8261, 0.4948], ["Zn", "4b", 0.2495, 0.3357, 0.4927], ["Se", "2a", 0, 0.161, 0.3953], ["Se", "2a", 0, 0.8109, 0.86], ["Se", "4b", 0.2364, 0.6579, 0.3583]], "relaxed_in": "r²SCAN+rVV10", "starting_structure": "a calculated one from the Alexandria database"}, "values": {"host_band_gap_eV": 2.2, "stable_charges": [1, 0], "transition_levels": [{"charges": "+1/0", "above_valence_band_eV": 2.19, "below_conduction_band_eV": 0.01, "kind": "shallow donor"}]}, "ground_state": {"method": "r²SCAN+rVV10", "program": "our DFT code", "energy_above_hull_meV_per_atom": 15, "magnetic_order": "none"}, "notes_on_the_results": {"notes": ["VASP then ran DD-RSH-CAM on three of the defect's structures and on the perfect cell, with the atoms held. Those are the states that were stable in r²SCAN or might become so, and the hybrid hasn't tested any other charge. The valence-band top is the perfect cell's highest level, moved by r²SCAN's step from its k-point to the true top, and the gap of 2.2 eV is DD-RSH-CAM's by our DFT code. These values leave out spin–orbit coupling, which narrows the ground state's gap by 0.10 eV. DD-RSH-CAM's share of exact exchange falls from 100% at short range to 14% at long range, which is the inverse of the crystal's electronic permittivity, and is half way between at 0.4 Å.", "As the Fermi level rises through the gap, the defect's charge goes from +1 to 0. (+1/0) is shallow: no deeper state of its electron was found, and a hydrogen-like model with a calculated band mass of 0.11 free-electron masses binds it by roughly 0.012 eV. No negative state was found to be stable in the gap (though the crossing (+1/−1) lies only 0.38 eV inside the conduction band).", "Counting from the valence-band top, the study from r²SCAN+rVV10's energies, in HSE06's gap of 1.7 eV, has (+1/0) shallow, about 0.012 eV from the conduction-band bottom by a hydrogen-like model.", "At a charge of +1, it has 4 Se at 2.39 Å, where Zn had 4 Se at 2.44 Å.", "In DD-RSH-CAM some of the charge is in a band at a charge of 0, so that state is left out.", "At a charge of −1 the extra electrons spread widely from each of the search's usual starting structures that settled in PBEsol, whose conduction band lies too low. So four distorted starting structures were relaxed again at a k-point where that band lies 0.39 eV higher. The lowest structure that kept those electrons localised was relaxed in r²SCAN+rVV10 at the usual k-point, and kept them there too.", "These further numbers aren't settled. A state at a charge of 0 isn't counted, since some of the charge is in a band. If it is counted, then by DD-RSH-CAM's own states, at +1, 0 and −1, (+1/0) lies 0.69 eV inside the conduction band. The energy of so spread an electron depends on the cell. At its one k-point, the perfect crystal's lowest empty level lies 1.10 eV above the conduction-band bottom, and the electron gains up to 0.24 eV by exchange with itself."]}, "run_times": {"this_property": ["Our DFT code, r²SCAN DFPT permittivity and Born charges with their ground state (16 atoms, 72 k-points, 294-point k-mesh for the density and further k-points of its own for the field's response): 3.8 min on 16 vCPUs (AMD EPYC).", "Our DFT code, RPA@r²SCAN dielectric matrix at one q-point with its ground state (16 atoms, 2 k-points, 1,595 empty bands, 150 eV screening cutoff): 49 s on 16 vCPUs (AMD EPYC).", "Our DFT code, DD-RSH-CAM single point (16 atoms, 54 k-points): 3.8 min on 16 vCPUs (AMD EPYC).", "Our DFT code, r²SCAN single point, 2 runs (16 atoms): 26 s (36 k-points) and 62 s (96 k-points) on 4 vCPUs (Intel Xeon).", "Our DFT code, r²SCAN single point with band energies (16 atoms, 36 k-points, bands at 72 k-points): 19 s on 16 vCPUs (AMD EPYC).", "Our DFT code, r²SCAN single point with band energies, 2 runs (16 atoms): 12 s (36 k-points, bands at 5 k-points) and 51 s (54 k-points, bands at 4 k-points) on 4 vCPUs.", "Our DFT code, HSE06 single point (16 atoms, 54 k-points): 4.9 min on 16 vCPUs (AMD EPYC).", "Our DFT code, r²SCAN DFPT Γ-point phonons, permittivity and Born charges with their ground state (16 atoms, 72 k-points, 150-point k-mesh for the density and further k-points of its own for the field's response): 16 min on 4 vCPUs (Intel Xeon 6975P-C).", "pydefect, finite-size charge corrections, 14 runs: 1 to 3 s each on 4 vCPUs (AMD EPYC), summing to 29 s.", "Its runs, timed or not, include those on the perfect crystal, and the semilocal search for the defect's structures."]}}